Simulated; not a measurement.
{"formula": "AlN", "space_group": "P6_3mc", "property": "the optical frequencies, with the atoms that move in each", "method": {"name": "lattice dynamics at Γ, starting from the crystal as relaxed in HSEsol", "program": "our DFT code", "run_in": "HSEsol", "as_run": ["Our DFT code calculated the vibrations at Γ by perturbation theory in HSEsol, for the relaxed crystal."], "in_general": "The harmonic frequencies at the zone centre of the primitive cell are calculated in the ground state's own method and magnetic order, for a metal or an insulator. They leave out the longitudinal shift, anharmonicity and the rest of the zone, so they can't show that a crystal is stable. Against 15 or more crystals' measurements, r²SCAN's and HSE06's highest frequency was typically 2 or 3% off, more if soft. Our DFT code gives the force constants, or VASP the forces on displaced atoms, from which our own scripts take them. The scripts impose the crystal's symmetry and the acoustic sum rule, and find the modes."}, "notes": ["Our DFT code calculated the vibrations at Γ by perturbation theory in HSEsol, for the relaxed crystal."], "structure": {"cell": {"a": 3.094, "c": 4.945}, "sites": [["Al", "2b", "1/3", "2/3", 0], ["N", "2b", "1/3", "2/3", 0.3824]], "relaxed_in": "HSEsol", "starting_structure": "a measured one from the Crystallography Open Database"}, "values": {"lowest_optical_vibration_at_Γ_in_cm⁻¹": 248, "highest_vibration_at_Γ_without_the_longitudinal_shift_in_cm⁻¹": 751}, "notes_on_the_results": {"notes": ["Optical vibrations at Γ in cm⁻¹, each with the element that has the largest share of its kinetic energy: 248 (×2, 71% Al), 563 (100% Al), 628 (66% N), 676 (×2, 71% N), 688 (×2, 66% N), 751 (100% N). In a polar crystal these are the transverse frequencies.", "Each element's frequency in cm⁻¹, if one of its atoms moved in every primitive cell, all in step, with the other atoms held, as a root mean square over sites and directions: Al 433 and N 596. That leaves out the forces between an atom and its own copies, the nearest 3.1 Å away, so an atom that moved alone could be far faster. The root mean square of all the frequencies at Γ, with the three acoustic ones as zero, is 521 cm⁻¹."]}, "run_times": {"this_calculation": ["Our DFT code, HSEsol DFPT Γ-point phonons with their ground state (4 atoms, 320 k-points): 89 s on 16 vCPUs (Intel Xeon)."]}}